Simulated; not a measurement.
{"formula": "Ba3ZnIn", "space_group": "P2_1/c", "property": "relaxed structure and formation energy", "method": {"name": "r²SCAN", "program": "dft", "known_error": "On alloys and other crystals with few anions or none in our tests, it missed measured formation enthalpies by 0.05 eV per atom and volumes by 1.5% on average. Its competing phases and elements may have used any of our builds. Put on one zero, their energies agreed within 0.13 meV per atom in nine of ten, but about one magnetic run in fifty ended in another state."}, "notes": ["A learned potential took the relaxation's first steps, and DFT finished it. No distortion of lower symmetry was looked for, except any that an order of spins or orbitals brings, so the crystal may be unstable against one.", "The hull is built from a list of measured and predicted phases of these elements, in the same method. Most of those were relaxed by a learned potential and then loosely by DFT, which in a few left the potential's cell as it was.", "The states at the Fermi level are averaged over about 0.1 eV.", "A label such as Ba1 counts that element's sites, in the structure's order.", "The formation energy is relative to bcc Ba, hcp Zn and tetragonal In.", "r²SCAN can give a metal moments that are too large, or that the real one lacks, and can choose the wrong order."], "caution": "Some of these results are doubtful; see the notes after them.", "values": {"formation_energy_eV_per_atom": -0.257, "energy_above_hull_meV_per_atom": 91, "cohesive_energy_eV_per_atom": 2.25, "band_gap_eV": 0.0, "states_at_fermi_level_per_eV_per_atom": 0.64, "unenhanced_sommerfeld_coefficient_mJ_per_K2_per_mol_of_atoms": 1.52, "density_g_per_cm3": 4.42, "volume_Å3_per_atom": 44.53, "magnetic_order": "ferromagnetic", "kind_of_order_is_decided_in_this_method": false, "net_moment_μB_per_formula_unit": 0.23, "dimensions_of_bonding": 3, "is_polar": false, "nearest_neighbours_Å": {"In–In": 2.97, "Zn–In": 3.38, "Ba–Zn": 3.42, "Ba–In": 3.49}, "neighbours": {"Ba1": "2 Zn at 3.42 and 3.54 Å, 4 In at 3.58 to 3.72 Å and 3 Ba (1 at 4.14, 1 at 4.30 and 1 at 4.33 Å)", "Ba2": "2 Zn at 3.48 and 3.50 Å, 2 In at 3.64 and 3.67 Å and 7 Ba at 4.30 to 4.75 Å", "Ba3": "1 In at 3.49 Å, 3 Zn (1 at 3.50, 1 at 3.55 and 1 at 3.75 Å) and 9 Ba at 3.85 to 4.81 Å", "Zn": "1 In at 3.38 Å and 7 Ba at 3.42 to 3.75 Å", "In": "1 In at 2.97 Å, 1 Zn at 3.38 Å and 7 Ba at 3.49 to 3.72 Å"}, "lowest_mixture_of_other_formulas": [{"formula": "Ba28In11", "space_group": "Imm2", "share_of_atoms": 0.709, "formation_energy_eV_per_atom": -0.395, "structure_is_by_analogy": true}, {"formula": "Ba2Zn3", "space_group": "Immm", "share_of_atoms": 0.182, "formation_energy_eV_per_atom": -0.215, "structure_is_from": "Alexandria"}, {"formula": "BaZn5", "space_group": "Cmcm", "share_of_atoms": 0.109, "formation_energy_eV_per_atom": -0.26, "structure_is_from": "the Materials Project"}], "energy_above_that_mixture_meV_per_atom": 91}, "structure": {"cell": {"a": 10.836, "b": 6.915, "c": 13.487, "beta": 118.19}, "sites": [["Ba", "4e", 0.0436, 0.1118, 0.162], ["Ba", "4e", 0.3239, 0.6643, 0.1639], ["Ba", "4e", 0.3669, 0.2068, 0.9668], ["Zn", "4e", 0.2692, 0.6878, 0.8882], ["In", "4e", 0.0489, 0.1065, 0.4292]], "relaxed_in": "r²SCAN", "before_relaxation": {"source": "a calculated one from the Alexandria database", "space_group": "P2_1/c", "cell": {"a": 10.944, "b": 6.913, "c": 13.544, "beta": 118.71}, "sites": [["Ba", "4e", 0.0455, 0.1086, 0.1617], ["Ba", "4e", 0.3252, 0.6657, 0.1635], ["Ba", "4e", 0.364, 0.2121, 0.9659], ["Zn", "4e", 0.2709, 0.6994, 0.8876], ["In", "4e", 0.0461, 0.1064, 0.4269]]}}, "notes_on_the_results": {"notes": ["Another structure of this formula, one from Alexandria in space group Cmcm, lies 59 meV per atom below the crystal. That structure has a formation energy of −0.316 eV per atom and 42.3 Å³ per atom, and is listed with 10 atoms in its primitive cell. On its own mesh of k-points, that structure's gap is zero in r²SCAN.", "The magnetic order is undecided, since a rougher run with opposed spins, which are slight within the atomic spheres, ended near or below parallel spins and wasn't followed up."]}, "run_times": {"relaxation_and_ground_state": ["The learned potential PET-MAD, first guess at the structure, which DFT may not use (20 atoms): 17 s on 4 vCPUs (Intel Xeon).", "r²SCAN single point (20 atoms, 12 k-points, spin-polarised): 2.5 min on 4 vCPUs (Intel Xeon).", "r²SCAN single point, 9 runs (20 atoms, 36 k-points, light settings): from 8 s to 3.4 min (spin-polarised) on 16 vCPUs, summing to 11 min.", "r²SCAN relaxation, 4 runs (20 atoms): from 31 s (100 k-points, 2 steps) to 3.8 min (50 k-points, spin-polarised, 8 steps) on 16 vCPUs (Intel Xeon), summing to 8.1 min.", "r²SCAN single point with band energies (20 atoms, 100 k-points, bands at 108 k-points, spin-polarised): 88 s on 16 vCPUs (AMD EPYC).", "Together these used 5.6 vCPU-hours."]}}